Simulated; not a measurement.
{"material": "amorphous Sc₂Zr₂O₇ on GaN", "family": "amorphous insulators on GaN and silicon carbide", "design": {"channel": "GaN", "host": "Sc", "guest": "Zr", "share": 0.5, "nitrogen": 0}, "what": "one periodic stack of amorphous Sc₂Zr₂O₇ and GaN(0001), with two interfaces", "formula": "Ga120Sc20Zr20H18N120O79", "method": "Quenched from the melt with the learned potential PET-MAD, and partly relaxed in r²SCAN with the channel's inner planes held. The barriers use this stack's line-up, HSE06 edges for the channel, and dielectric-dependent PBE0 edges for the vibrating glass. The channel is two mirrored halves, whose backs are capped with hydrogen and face each other across a gap.", "check_against_measurements": {"summary": "Barriers for holes were compared with 18 photoemission values from three groups, mostly of simple oxides on GaN. A change of insulator within one group's values was 0.63 eV off, against 1.03 eV for predicting no change, but among the metal oxides alone it was hardly better than predicting no change. Barriers for electrons failed the same check (1.6 eV off, no better than no change), and oxynitrides, the interface's own dipole and the other properties are unchecked.", "properties": {"barrier for holes": {"bar": "missed, with an error in a change of 0.63 eV, where 0.5 was allowed and predicting no change gives 1.03", "least_change_taken_as_resolved": "0.65 eV"}}, "failed": {"barrier for electrons": "an error in a change of 1.63 eV, against a bar of 0.50 and 1.60 for predicting no change"}}, "known_limit": "Against 12 measured cases on GaN and SiC, ten of this method's conduction edges were within about 0.8 eV, as often high as low. MgO's was about 3 eV too low, and that of an oxide of Al and Ti 1.5 eV too high. So a change in the barrier for electrons between insulators was no better than predicting none.", "caveats": ["By our own rule, a cell is partly crystallised if its cations' strongest Bragg peak is over half a perfect crystal's. Glassy ones have 0.15 to 0.4 of it, and some lie between.", "The hybrid's gaps of these glasses can miss those of real films by about 2 eV either way. Silica's is 9.9 eV against a measured 8.9 (Afanas'ev and Stesmans, 2000), and MgO's barriers on GaN are 2.3 eV for holes and 0.1 for electrons, against a measured 1.2 and 2.8 (Supardan and colleagues, 2019)."], "against_photoemission": "This very pair wasn't compared. In the check's ZrO₂ on GaN, the insulator's conduction edge over the channel's valence edge is 0.32 eV below one group's measured value, and the barrier for holes is 0.75 eV above one group's measured value. This design may miss by another amount.", "quench_ps": 13.8, "partly_crystallised": false, "strongest_bragg_peak_of_the_cations": 0.318, "barriers_ev": {"electrons": 1.303, "holes": 1.34}, "r2scan_gap_at_one_k_point_ev": 2.393, "largest_force_left_ev_angstrom": 0.108, "structure_from_learned_potential": {"lattice_angstrom": [[9.567, 5.524, 0.0], [-9.567, 5.524, 0.0], [0.0, 0.0, 45.282]], "sites_fractional": [["Ga", 0.0019, 0.4947, 0.6205], ["Ga", 0.1686, 0.831, 0.6199], ["Ga", 0.0047, 0.9979, 0.6193], ["Ga", 0.1717, 0.3319, 0.6208], ["Ga", 0.3319, 0.6625, 0.6208], ["Ga", 0.3406, 0.1672, 0.6174], ["Ga", 0.5006, 0.4977, 0.6196], ["Ga", 0.6727, 0.8323, 0.6214], ["Ga", 0.5041, 0.9977, 0.6212], ["Ga", 0.6685, 0.3298, 0.6188], ["Ga", 0.8366, 0.6612, 0.6153], ["Ga", 0.8348, 0.1626, 0.6212], ["N", 0.1668, 0.6627, 0.6057], ["N", 0.3371, 0.9963, 0.6057], ["N", 0.1698, 0.1653, 0.6056], ["N", 0.3333, 0.4983, 0.6055], ["N", 0.5028, 0.8291, 0.6076], ["N", 0.5052, 0.3355, 0.6044], ["N", 0.6682, 0.6656, 0.6056], ["N", 0.8369, 0.9979, 0.6061], ["N", 0.6695, 0.1627, 0.6057], ["N", 0.8371, 0.4936, 0.6047], ["N", 0.004, 0.8326, 0.6046], ["N", 0.0029, 0.3291, 0.6064], ["Ga", 0.1665, 0.6658, 0.5627], ["Ga", 0.334, 0.999, 0.5625], ["Ga", 0.1668, 0.1669, 0.5624], ["Ga", 0.3328, 0.4997, 0.5626], ["Ga", 0.5003, 0.8326, 0.5633], ["Ga", 0.501, 0.3343, 0.5618], ["Ga", 0.6659, 0.6668, 0.5623], ["Ga", 0.8336, 0.9999, 0.5628], ["Ga", 0.6671, 0.1658, 0.5626], ["Ga", 0.8341, 0.4982, 0.5618], ["Ga", 0.0015, 0.8342, 0.5618], ["Ga", 0.0004, 0.3327, 0.563], ["N", 0.0, 0.5, 0.5481], ["N", 0.1667, 0.8333, 0.5481], ["N", 0.0, 0.0, 0.5481], ["N", 0.1667, 0.3333, 0.5481], ["N", 0.3333, 0.6667, 0.5481], ["N", 0.3333, 0.1667, 0.5481], ["N", 0.5, 0.5, 0.5481], ["N", 0.6667, 0.8333, 0.5481], ["N", 0.5, 0.0, 0.5481], ["N", 0.6667, 0.3333, 0.5481], ["N", 0.8333, 0.6667, 0.5481], ["N", 0.8333, 0.1667, 0.5481], ["Ga", 0.0, 0.5, 0.5049], ["Ga", 0.1667, 0.8333, 0.5049], ["Ga", 0.0, 0.0, 0.5049], ["Ga", 0.1667, 0.3333, 0.5049], ["Ga", 0.3333, 0.6667, 0.5049], ["Ga", 0.3333, 0.1667, 0.5049], ["Ga", 0.5, 0.5, 0.5049], ["Ga", 0.6667, 0.8333, 0.5049], ["Ga", 0.5, 0.0, 0.5049], ["Ga", 0.6667, 0.3333, 0.5049], ["Ga", 0.8333, 0.6667, 0.5049], ["Ga", 0.8333, 0.1667, 0.5049], ["N", 0.1667, 0.6667, 0.4908], ["N", 0.3333, 1.0, 0.4908], ["N", 0.1667, 0.1667, 0.4908], ["N", 0.3333, 0.5, 0.4908], ["N", 0.5, 0.8333, 0.4908], ["N", 0.5, 0.3333, 0.4908], ["N", 0.6667, 0.6667, 0.4908], ["N", 0.8333, 1.0, 0.4908], ["N", 0.6667, 0.1667, 0.4908], ["N", 0.8333, 0.5, 0.4908], ["N", 0.0, 0.8333, 0.4908], ["N", 1.0, 0.3333, 0.4908], ["Ga", 0.1667, 0.6667, 0.4476], ["Ga", 0.3333, 1.0, 0.4476], ["Ga", 0.1667, 0.1667, 0.4476], ["Ga", 0.3333, 0.5, 0.4476], ["Ga", 0.5, 0.8333, 0.4476], ["Ga", 0.5, 0.3333, 0.4476], ["Ga", 0.6667, 0.6667, 0.4476], ["Ga", 0.8333, 1.0, 0.4476], ["Ga", 0.6667, 0.1667, 0.4476], ["Ga", 0.8333, 0.5, 0.4476], ["Ga", 0.0, 0.8333, 0.4476], ["Ga", 1.0, 0.3333, 0.4476], ["N", 0.0, 0.5, 0.4334], ["N", 0.1667, 0.8333, 0.4334], ["N", 0.0, 0.0, 0.4334], ["N", 0.1667, 0.3333, 0.4334], ["N", 0.3333, 0.6667, 0.4334], ["N", 0.3333, 0.1667, 0.4334], ["N", 0.5, 0.5, 0.4334], ["N", 0.6667, 0.8333, 0.4334], ["N", 0.5, 0.0, 0.4334], ["N", 0.6667, 0.3333, 0.4334], ["N", 0.8333, 0.6667, 0.4334], ["N", 0.8333, 0.1667, 0.4334], ["Ga", 0.0, 0.5, 0.3902], ["Ga", 0.1667, 0.8333, 0.3902], ["Ga", 0.0, 0.0, 0.3902], ["Ga", 0.1667, 0.3333, 0.3902], ["Ga", 0.3333, 0.6667, 0.3902], ["Ga", 0.3333, 0.1667, 0.3902], ["Ga", 0.5, 0.5, 0.3902], ["Ga", 0.6667, 0.8333, 0.3902], ["Ga", 0.5, 0.0, 0.3902], ["Ga", 0.6667, 0.3333, 0.3902], ["Ga", 0.8333, 0.6667, 0.3902], ["Ga", 0.8333, 0.1667, 0.3902], ["N", 0.1667, 0.6667, 0.3761], ["N", 0.3333, 1.0, 0.3761], ["N", 0.1667, 0.1667, 0.3761], ["N", 0.3333, 0.5, 0.3761], ["N", 0.5, 0.8333, 0.3761], ["N", 0.5, 0.3333, 0.3761], ["N", 0.6667, 0.6667, 0.3761], ["N", 0.8333, 1.0, 0.3761], ["N", 0.6667, 0.1667, 0.3761], ["N", 0.8333, 0.5, 0.3761], ["N", 0.0, 0.8333, 0.3761], ["N", 1.0, 0.3333, 0.3761], ["H", 0.3333, 1.0, 0.3535], ["H", 0.1667, 0.1667, 0.3535], ["H", 0.3333, 0.5, 0.3535], ["H", 0.5, 0.8333, 0.3535], ["H", 0.6667, 0.6667, 0.3535], ["H", 0.6667, 0.1667, 0.3535], ["H", 0.8333, 0.5, 0.3535], ["H", 0.0, 0.8333, 0.3535], ["H", 1.0, 0.3333, 0.3535], ["Ga", 0.0005, 0.5043, 0.0001], ["Ga", 0.1666, 0.8341, 0.0008], ["Ga", 0.9988, 0.0015, 0.0007], ["Ga", 0.1719, 0.3453, 0.0029], ["Ga", 0.3391, 0.6712, 0.0013], ["Ga", 0.3275, 0.1686, 0.9976], ["Ga", 0.5011, 0.5012, 0.001], ["Ga", 0.6644, 0.838, 0.9972], ["Ga", 0.5044, 0.0058, 0.0029], ["Ga", 0.6655, 0.334, 0.0007], ["Ga", 0.831, 0.6724, 0.9976], ["Ga", 0.8401, 0.1713, 0.9985], ["N", 0.169, 0.6683, 0.014], ["N", 0.3327, 0.004, 0.0135], ["N", 0.1639, 0.1706, 0.0142], ["N", 0.3395, 0.5062, 0.0161], ["N", 0.5036, 0.837, 0.0154], ["N", 0.4964, 0.3307, 0.0137], ["N", 0.6674, 0.6727, 0.0128], ["N", 0.831, 0.0014, 0.0132], ["N", 0.6749, 0.1732, 0.0146], ["N", 0.8323, 0.5066, 0.0133], ["N", 0.9982, 0.8345, 0.0138], ["N", 0.001, 0.3392, 0.0147], ["Ga", 0.1671, 0.6666, 0.0573], ["Ga", 0.3331, 0.001, 0.057], ["Ga", 0.1667, 0.1669, 0.0573], ["Ga", 0.3346, 0.5011, 0.0583], ["Ga", 0.5013, 0.8334, 0.0577], ["Ga", 0.499, 0.3323, 0.057], ["Ga", 0.6674, 0.6683, 0.0565], ["Ga", 0.8322, 0.0, 0.0567], ["Ga", 0.6688, 0.1681, 0.0574], ["Ga", 0.8332, 0.5014, 0.0568], ["Ga", 0.9991, 0.8329, 0.0571], ["Ga", 0.9994, 0.3337, 0.0575], ["N", 0.0, 0.5, 0.0715], ["N", 0.1667, 0.8333, 0.0715], ["N", 0.0, 0.0, 0.0715], ["N", 0.1667, 0.3333, 0.0715], ["N", 0.3333, 0.6667, 0.0715], ["N", 0.3333, 0.1667, 0.0715], ["N", 0.5, 0.5, 0.0715], ["N", 0.6667, 0.8333, 0.0715], ["N", 0.5, 0.0, 0.0715], ["N", 0.6667, 0.3333, 0.0715], ["N", 0.8333, 0.6667, 0.0715], ["N", 0.8333, 0.1667, 0.0715], ["Ga", 0.0, 0.5, 0.1147], ["Ga", 0.1667, 0.8333, 0.1147], ["Ga", 0.0, 0.0, 0.1147], ["Ga", 0.1667, 0.3333, 0.1147], ["Ga", 0.3333, 0.6667, 0.1147], ["Ga", 0.3333, 0.1667, 0.1147], ["Ga", 0.5, 0.5, 0.1147], ["Ga", 0.6667, 0.8333, 0.1147], ["Ga", 0.5, 0.0, 0.1147], ["Ga", 0.6667, 0.3333, 0.1147], ["Ga", 0.8333, 0.6667, 0.1147], ["Ga", 0.8333, 0.1667, 0.1147], ["N", 0.1667, 0.6667, 0.1288], ["N", 0.3333, 1.0, 0.1288], ["N", 0.1667, 0.1667, 0.1288], ["N", 0.3333, 0.5, 0.1288], ["N", 0.5, 0.8333, 0.1288], ["N", 0.5, 0.3333, 0.1288], ["N", 0.6667, 0.6667, 0.1288], ["N", 0.8333, 1.0, 0.1288], ["N", 0.6667, 0.1667, 0.1288], ["N", 0.8333, 0.5, 0.1288], ["N", 0.0, 0.8333, 0.1288], ["N", 1.0, 0.3333, 0.1288], ["Ga", 0.1667, 0.6667, 0.1721], ["Ga", 0.3333, 1.0, 0.1721], ["Ga", 0.1667, 0.1667, 0.1721], ["Ga", 0.3333, 0.5, 0.1721], ["Ga", 0.5, 0.8333, 0.1721], ["Ga", 0.5, 0.3333, 0.1721], ["Ga", 0.6667, 0.6667, 0.1721], ["Ga", 0.8333, 1.0, 0.1721], ["Ga", 0.6667, 0.1667, 0.1721], ["Ga", 0.8333, 0.5, 0.1721], ["Ga", 0.0, 0.8333, 0.1721], ["Ga", 1.0, 0.3333, 0.1721], ["N", 0.0, 0.5, 0.1862], ["N", 0.1667, 0.8333, 0.1862], ["N", 0.0, 0.0, 0.1862], ["N", 0.1667, 0.3333, 0.1862], ["N", 0.3333, 0.6667, 0.1862], ["N", 0.3333, 0.1667, 0.1862], ["N", 0.5, 0.5, 0.1862], ["N", 0.6667, 0.8333, 0.1862], ["N", 0.5, 0.0, 0.1862], ["N", 0.6667, 0.3333, 0.1862], ["N", 0.8333, 0.6667, 0.1862], ["N", 0.8333, 0.1667, 0.1862], ["Ga", 0.0, 0.5, 0.2294], ["Ga", 0.1667, 0.8333, 0.2294], ["Ga", 0.0, 0.0, 0.2294], ["Ga", 0.1667, 0.3333, 0.2294], ["Ga", 0.3333, 0.6667, 0.2294], ["Ga", 0.3333, 0.1667, 0.2294], ["Ga", 0.5, 0.5, 0.2294], ["Ga", 0.6667, 0.8333, 0.2294], ["Ga", 0.5, 0.0, 0.2294], ["Ga", 0.6667, 0.3333, 0.2294], ["Ga", 0.8333, 0.6667, 0.2294], ["Ga", 0.8333, 0.1667, 0.2294], ["N", 0.1667, 0.6667, 0.2436], ["N", 0.3333, 1.0, 0.2436], ["N", 0.1667, 0.1667, 0.2436], ["N", 0.3333, 0.5, 0.2436], ["N", 0.5, 0.8333, 0.2436], ["N", 0.5, 0.3333, 0.2436], ["N", 0.6667, 0.6667, 0.2436], ["N", 0.8333, 1.0, 0.2436], ["N", 0.6667, 0.1667, 0.2436], ["N", 0.8333, 0.5, 0.2436], ["N", 0.0, 0.8333, 0.2436], ["N", 1.0, 0.3333, 0.2436], ["H", 0.3333, 1.0, 0.2661], ["H", 0.1667, 0.1667, 0.2661], ["H", 0.3333, 0.5, 0.2661], ["H", 0.5, 0.8333, 0.2661], ["H", 0.6667, 0.6667, 0.2661], ["H", 0.6667, 0.1667, 0.2661], ["H", 0.8333, 0.5, 0.2661], ["H", 0.0, 0.8333, 0.2661], ["H", 1.0, 0.3333, 0.2661], ["O", 0.8446, 0.6523, 0.6558], ["O", 0.7023, 0.3609, 0.7842], ["O", 0.8885, 0.2015, 0.9577], ["O", 0.4016, 0.3029, 0.8431], ["O", 0.7137, 0.5783, 0.7574], ["O", 0.0659, 0.183, 0.7124], ["O", 0.9298, 0.8518, 0.8445], ["O", 0.6077, 0.0161, 0.901], ["O", 0.6441, 0.6533, 0.8276], ["Zr", 0.721, 0.534, 0.8077], ["Sc", 0.83, 0.3304, 0.9388], ["O", 0.9028, 0.701, 0.7961], ["Zr", 0.3754, 0.9081, 0.82], ["O", 0.1988, 0.3335, 0.7999], ["O", 0.0107, 0.8548, 0.9115], ["Sc", 0.7228, 0.2425, 0.8203], ["O", 0.1234, 0.8463, 0.7639], ["Sc", 0.2544, 0.6565, 0.8736], ["Zr", 0.9932, 0.3071, 0.6871], ["O", 0.0057, 0.4796, 0.6626], ["O", 0.8492, 0.1631, 0.6619], ["O", 0.5572, 0.8485, 0.8187], ["Sc", 0.8082, 0.094, 0.8868], ["Zr", 0.4592, 0.6064, 0.8051], ["Sc", 0.9811, 0.1682, 0.807], ["O", 0.5045, 0.4942, 0.9603], ["O", 0.954, 0.6256, 0.7074], ["O", 0.3809, 0.6682, 0.9062], ["O", 0.3546, 0.9306, 0.9194], ["Zr", 0.8399, 0.8683, 0.9294], ["O", 0.3346, 0.5818, 0.8386], ["Sc", 0.6174, 0.9313, 0.7743], ["O", 0.5377, 0.1029, 0.8408], ["O", 0.8617, 0.3142, 0.7176], ["Zr", 0.9358, 0.6867, 0.7485], ["O", 0.2494, 0.7851, 0.7233], ["O", 0.3411, 0.8618, 0.8631], ["O", 0.8142, 0.4998, 0.913], ["Sc", 0.9489, 0.0472, 0.7437], ["O", 0.9867, 0.0035, 0.9592], ["O", 0.479, 0.5066, 0.6594], ["O", 0.2531, 0.0009, 0.8151], ["Sc", 0.7601, 0.4851, 0.6875], ["O", 0.4899, 0.4388, 0.7927], ["O", 0.673, 0.8474, 0.954], ["Zr", 0.2976, 0.22, 0.8063], ["O", 0.2815, 0.1521, 0.9578], ["O", 0.5309, 0.9984, 0.964], ["O", 0.2106, 0.7127, 0.8109], ["Sc", 0.6239, 0.444, 0.9311], ["O", 0.6617, 0.3261, 0.6593], ["Sc", 0.0767, 0.2037, 0.9409], ["O", 0.0968, 0.0786, 0.7761], ["O", 0.1394, 0.8171, 0.9603], ["Zr", 0.1492, 0.6683, 0.6869], ["O", 0.859, 0.2917, 0.8963], ["Zr", 0.3792, 0.5436, 0.6893], ["Zr", 0.5273, 0.3769, 0.7493], ["Sc", 0.9134, 0.4729, 0.8748], ["O", 0.0013, 0.5445, 0.7625], ["O", 0.4132, 0.9011, 0.7742], ["O", 0.972, 0.0797, 0.9053], ["O", 0.0195, 0.9832, 0.6612], ["Zr", 0.8589, 0.3259, 0.7612], ["O", 0.1944, 0.3827, 0.9627], ["Zr", 0.993, 0.6674, 0.9323], ["O", 0.6966, 0.6252, 0.7013], ["O", 0.5025, 0.4901, 0.9047], ["O", 0.7176, 0.1351, 0.7831], ["O", 0.5138, 0.0368, 0.7187], ["Sc", 0.2171, 0.9872, 0.9328], ["O", 0.3867, 0.4245, 0.7298], ["Sc", 0.1865, 0.1457, 0.6811], ["O", 0.5229, 0.0085, 0.662], ["Zr", 0.4879, 0.8607, 0.9344], ["O", 0.7557, 0.8717, 0.8865], ["O", 0.9012, 0.8474, 0.727], ["O", 0.8231, 0.6882, 0.9544], ["O", 0.2555, 0.0792, 0.8892], ["O", 0.1781, 0.4832, 0.7121], ["Sc", 0.4995, 0.1652, 0.6836], ["O", 0.3071, 0.6469, 0.6624], ["Sc", 0.198, 0.3831, 0.7492], ["O", 0.8482, 0.9479, 0.7974], ["Sc", 0.6017, 0.9363, 0.6941], ["O", 0.7727, 0.44, 0.8405], ["O", 0.2982, 0.0946, 0.7101], ["Sc", 0.6646, 0.7306, 0.7344], ["O", 0.1634, 0.808, 0.6601], ["Zr", 0.7449, 0.8653, 0.8383], ["O", 0.3536, 0.1763, 0.6576], ["O", 0.6694, 0.3309, 0.9598], ["Sc", 0.0524, 0.9962, 0.874], ["Sc", 0.2172, 0.701, 0.7656], ["O", 0.5646, 0.7264, 0.7701], ["O", 0.7099, 0.8516, 0.6631], ["Zr", 0.0411, 0.9132, 0.8042], ["Zr", 0.361, 0.5115, 0.934], ["O", 0.0827, 0.6427, 0.8972], ["O", 0.6056, 0.3335, 0.7148], ["O", 0.5093, 0.7315, 0.7077], ["O", 0.8219, 0.0871, 0.8437], ["Zr", 0.3751, 0.3027, 0.8854], ["O", 0.5213, 0.2573, 0.9021], ["O", 0.2297, 0.3292, 0.9092], ["O", 0.1052, 0.1092, 0.834], ["O", 0.0811, 0.4878, 0.8565], ["O", 0.176, 0.3215, 0.6627], ["Zr", 0.8487, 0.802, 0.68], ["Zr", 0.4629, 0.0592, 0.8846], ["O", 0.3751, 0.6803, 0.9614], ["O", 0.9869, 0.2394, 0.7616], ["O", 0.3973, 0.1848, 0.7681], ["O", 0.9372, 0.3355, 0.8089], ["Zr", 0.3395, 0.9959, 0.7406], ["Sc", 0.1432, 0.495, 0.816], ["O", 0.731, 0.9519, 0.7335], ["O", 0.2764, 0.5603, 0.7747], ["O", 0.9815, 0.5078, 0.9591]]}, "structure_after_r2scan": {"lattice_angstrom": [[9.567, 5.524, 0.0], [-9.567, 5.524, 0.0], [0.0, 0.0, 45.282]], "sites_fractional": [["Ga", 0.999, 0.4933, 0.6203], ["Ga", 0.166, 0.8296, 0.6199], ["Ga", 0.0008, 0.9955, 0.6193], ["Ga", 0.1688, 0.3308, 0.621], ["Ga", 0.3284, 0.661, 0.6208], ["Ga", 0.3371, 0.1659, 0.6177], ["Ga", 0.4978, 0.4968, 0.6196], ["Ga", 0.6691, 0.8311, 0.6214], ["Ga", 0.5018, 0.9969, 0.6211], ["Ga", 0.6651, 0.3279, 0.619], ["Ga", 0.8335, 0.6596, 0.6155], ["Ga", 0.8327, 0.1615, 0.6203], ["N", 0.164, 0.6615, 0.6056], ["N", 0.3347, 0.9955, 0.6058], ["N", 0.1664, 0.1638, 0.6058], ["N", 0.3306, 0.4973, 0.6055], ["N", 0.4997, 0.8278, 0.6076], ["N", 0.502, 0.334, 0.6045], ["N", 0.6657, 0.6647, 0.6055], ["N", 0.8339, 0.9958, 0.6059], ["N", 0.6671, 0.1618, 0.6055], ["N", 0.834, 0.4921, 0.6048], ["N", 0.0012, 0.8307, 0.6047], ["N", 0.0013, 0.3287, 0.6061], ["Ga", 0.1663, 0.6657, 0.5627], ["Ga", 0.3338, 0.999, 0.5626], ["Ga", 0.1664, 0.1669, 0.5625], ["Ga", 0.3325, 0.4996, 0.5626], ["Ga", 0.5, 0.8325, 0.5634], ["Ga", 0.5007, 0.3341, 0.562], ["Ga", 0.6656, 0.6668, 0.5624], ["Ga", 0.8333, 0.9995, 0.5627], ["Ga", 0.6668, 0.1658, 0.5626], ["Ga", 0.8337, 0.4981, 0.5619], ["Ga", 0.0012, 0.8339, 0.5619], ["Ga", 0.0005, 0.3328, 0.5629], ["N", 0.0, 0.5, 0.5481], ["N", 0.1667, 0.8333, 0.5481], ["N", 0.0, 0.0, 0.5481], ["N", 0.1667, 0.3333, 0.5481], ["N", 0.3333, 0.6667, 0.5481], ["N", 0.3333, 0.1667, 0.5481], ["N", 0.5, 0.5, 0.5481], ["N", 0.6667, 0.8333, 0.5481], ["N", 0.5, 0.0, 0.5481], ["N", 0.6667, 0.3333, 0.5481], ["N", 0.8333, 0.6667, 0.5481], ["N", 0.8333, 0.1667, 0.5481], ["Ga", 0.0, 0.5, 0.5049], ["Ga", 0.1667, 0.8333, 0.5049], ["Ga", 0.0, 0.0, 0.5049], ["Ga", 0.1667, 0.3333, 0.5049], ["Ga", 0.3333, 0.6667, 0.5049], ["Ga", 0.3333, 0.1667, 0.5049], ["Ga", 0.5, 0.5, 0.5049], ["Ga", 0.6667, 0.8333, 0.5049], ["Ga", 0.5, 0.0, 0.5049], ["Ga", 0.6667, 0.3333, 0.5049], ["Ga", 0.8333, 0.6667, 0.5049], ["Ga", 0.8333, 0.1667, 0.5049], ["N", 0.1667, 0.6667, 0.4908], ["N", 0.3333, 1.0, 0.4908], ["N", 0.1667, 0.1667, 0.4908], ["N", 0.3333, 0.5, 0.4908], ["N", 0.5, 0.8333, 0.4908], ["N", 0.5, 0.3333, 0.4908], ["N", 0.6667, 0.6667, 0.4908], ["N", 0.8333, 1.0, 0.4908], ["N", 0.6667, 0.1667, 0.4908], ["N", 0.8333, 0.5, 0.4908], ["N", 0.0, 0.8333, 0.4908], ["N", 1.0, 0.3333, 0.4908], ["Ga", 0.1667, 0.6667, 0.4476], ["Ga", 0.3333, 1.0, 0.4476], ["Ga", 0.1667, 0.1667, 0.4476], ["Ga", 0.3333, 0.5, 0.4476], ["Ga", 0.5, 0.8333, 0.4476], ["Ga", 0.5, 0.3333, 0.4476], ["Ga", 0.6667, 0.6667, 0.4476], ["Ga", 0.8333, 1.0, 0.4476], ["Ga", 0.6667, 0.1667, 0.4476], ["Ga", 0.8333, 0.5, 0.4476], ["Ga", 0.0, 0.8333, 0.4476], ["Ga", 1.0, 0.3333, 0.4476], ["N", 0.0, 0.5, 0.4334], ["N", 0.1667, 0.8333, 0.4334], ["N", 0.0, 0.0, 0.4334], ["N", 0.1667, 0.3333, 0.4334], ["N", 0.3333, 0.6667, 0.4334], ["N", 0.3333, 0.1667, 0.4334], ["N", 0.5, 0.5, 0.4334], ["N", 0.6667, 0.8333, 0.4334], ["N", 0.5, 0.0, 0.4334], ["N", 0.6667, 0.3333, 0.4334], ["N", 0.8333, 0.6667, 0.4334], ["N", 0.8333, 0.1667, 0.4334], ["Ga", 0.0, 0.5, 0.3902], ["Ga", 0.1667, 0.8333, 0.3902], ["Ga", 0.0, 0.0, 0.3902], ["Ga", 0.1667, 0.3333, 0.3902], ["Ga", 0.3333, 0.6667, 0.3902], ["Ga", 0.3333, 0.1667, 0.3902], ["Ga", 0.5, 0.5, 0.3902], ["Ga", 0.6667, 0.8333, 0.3902], ["Ga", 0.5, 0.0, 0.3902], ["Ga", 0.6667, 0.3333, 0.3902], ["Ga", 0.8333, 0.6667, 0.3902], ["Ga", 0.8333, 0.1667, 0.3902], ["N", 0.1667, 0.6667, 0.3761], ["N", 0.3333, 1.0, 0.3761], ["N", 0.1667, 0.1667, 0.3761], ["N", 0.3333, 0.5, 0.3761], ["N", 0.5, 0.8333, 0.3761], ["N", 0.5, 0.3333, 0.3761], ["N", 0.6667, 0.6667, 0.3761], ["N", 0.8333, 1.0, 0.3761], ["N", 0.6667, 0.1667, 0.3761], ["N", 0.8333, 0.5, 0.3761], ["N", 0.0, 0.8333, 0.3761], ["N", 1.0, 0.3333, 0.3761], ["H", 0.3333, 1.0, 0.3535], ["H", 0.1667, 0.1667, 0.3535], ["H", 0.3333, 0.5, 0.3535], ["H", 0.5, 0.8333, 0.3535], ["H", 0.6667, 0.6667, 0.3535], ["H", 0.6667, 0.1667, 0.3535], ["H", 0.8333, 0.5, 0.3535], ["H", 0.0, 0.8333, 0.3535], ["H", 1.0, 0.3333, 0.3535], ["Ga", 0.9988, 0.5041, 0.9998], ["Ga", 0.1648, 0.8341, 0.0005], ["Ga", 0.9996, 0.0035, 0.9998], ["Ga", 0.1706, 0.3441, 0.0026], ["Ga", 0.3381, 0.671, 0.0012], ["Ga", 0.3293, 0.1685, 0.9979], ["Ga", 0.4998, 0.5013, 0.0005], ["Ga", 0.6631, 0.8381, 0.997], ["Ga", 0.5021, 0.0048, 0.0025], ["Ga", 0.6639, 0.3346, 0.001], ["Ga", 0.8301, 0.674, 0.9978], ["Ga", 0.8374, 0.1714, 0.9989], ["N", 0.1676, 0.6682, 0.0137], ["N", 0.3313, 0.0026, 0.0138], ["N", 0.1646, 0.1709, 0.0139], ["N", 0.3381, 0.5057, 0.0158], ["N", 0.503, 0.8371, 0.0152], ["N", 0.4963, 0.3323, 0.014], ["N", 0.6657, 0.6728, 0.0128], ["N", 0.8311, 0.0019, 0.0128], ["N", 0.6724, 0.1725, 0.0145], ["N", 0.8315, 0.5074, 0.0133], ["N", 0.9977, 0.8363, 0.0137], ["N", 0.9999, 0.3392, 0.0145], ["Ga", 0.1669, 0.6666, 0.0572], ["Ga", 0.3329, 0.0007, 0.0571], ["Ga", 0.1666, 0.1668, 0.0571], ["Ga", 0.3345, 0.501, 0.0581], ["Ga", 0.5012, 0.8335, 0.0576], ["Ga", 0.4989, 0.3326, 0.0571], ["Ga", 0.667, 0.6682, 0.0565], ["Ga", 0.8323, 0.9999, 0.0565], ["Ga", 0.6683, 0.1678, 0.0574], ["Ga", 0.8331, 0.5016, 0.0568], ["Ga", 0.999, 0.8334, 0.057], ["Ga", 0.9994, 0.3339, 0.0574], ["N", 0.0, 0.5, 0.0715], ["N", 0.1667, 0.8333, 0.0715], ["N", 0.0, 0.0, 0.0715], ["N", 0.1667, 0.3333, 0.0715], ["N", 0.3333, 0.6667, 0.0715], ["N", 0.3333, 0.1667, 0.0715], ["N", 0.5, 0.5, 0.0715], ["N", 0.6667, 0.8333, 0.0715], ["N", 0.5, 0.0, 0.0715], ["N", 0.6667, 0.3333, 0.0715], ["N", 0.8333, 0.6667, 0.0715], ["N", 0.8333, 0.1667, 0.0715], ["Ga", 0.0, 0.5, 0.1147], ["Ga", 0.1667, 0.8333, 0.1147], ["Ga", 0.0, 0.0, 0.1147], ["Ga", 0.1667, 0.3333, 0.1147], ["Ga", 0.3333, 0.6667, 0.1147], ["Ga", 0.3333, 0.1667, 0.1147], ["Ga", 0.5, 0.5, 0.1147], ["Ga", 0.6667, 0.8333, 0.1147], ["Ga", 0.5, 0.0, 0.1147], ["Ga", 0.6667, 0.3333, 0.1147], ["Ga", 0.8333, 0.6667, 0.1147], ["Ga", 0.8333, 0.1667, 0.1147], ["N", 0.1667, 0.6667, 0.1288], ["N", 0.3333, 1.0, 0.1288], ["N", 0.1667, 0.1667, 0.1288], ["N", 0.3333, 0.5, 0.1288], ["N", 0.5, 0.8333, 0.1288], ["N", 0.5, 0.3333, 0.1288], ["N", 0.6667, 0.6667, 0.1288], ["N", 0.8333, 1.0, 0.1288], ["N", 0.6667, 0.1667, 0.1288], ["N", 0.8333, 0.5, 0.1288], ["N", 0.0, 0.8333, 0.1288], ["N", 1.0, 0.3333, 0.1288], ["Ga", 0.1667, 0.6667, 0.1721], ["Ga", 0.3333, 1.0, 0.1721], ["Ga", 0.1667, 0.1667, 0.1721], ["Ga", 0.3333, 0.5, 0.1721], ["Ga", 0.5, 0.8333, 0.1721], ["Ga", 0.5, 0.3333, 0.1721], ["Ga", 0.6667, 0.6667, 0.1721], ["Ga", 0.8333, 1.0, 0.1721], ["Ga", 0.6667, 0.1667, 0.1721], ["Ga", 0.8333, 0.5, 0.1721], ["Ga", 0.0, 0.8333, 0.1721], ["Ga", 1.0, 0.3333, 0.1721], ["N", 0.0, 0.5, 0.1862], ["N", 0.1667, 0.8333, 0.1862], ["N", 0.0, 0.0, 0.1862], ["N", 0.1667, 0.3333, 0.1862], ["N", 0.3333, 0.6667, 0.1862], ["N", 0.3333, 0.1667, 0.1862], ["N", 0.5, 0.5, 0.1862], ["N", 0.6667, 0.8333, 0.1862], ["N", 0.5, 0.0, 0.1862], ["N", 0.6667, 0.3333, 0.1862], ["N", 0.8333, 0.6667, 0.1862], ["N", 0.8333, 0.1667, 0.1862], ["Ga", 0.0, 0.5, 0.2294], ["Ga", 0.1667, 0.8333, 0.2294], ["Ga", 0.0, 0.0, 0.2294], ["Ga", 0.1667, 0.3333, 0.2294], ["Ga", 0.3333, 0.6667, 0.2294], ["Ga", 0.3333, 0.1667, 0.2294], ["Ga", 0.5, 0.5, 0.2294], ["Ga", 0.6667, 0.8333, 0.2294], ["Ga", 0.5, 0.0, 0.2294], ["Ga", 0.6667, 0.3333, 0.2294], ["Ga", 0.8333, 0.6667, 0.2294], ["Ga", 0.8333, 0.1667, 0.2294], ["N", 0.1667, 0.6667, 0.2436], ["N", 0.3333, 1.0, 0.2436], ["N", 0.1667, 0.1667, 0.2436], ["N", 0.3333, 0.5, 0.2436], ["N", 0.5, 0.8333, 0.2436], ["N", 0.5, 0.3333, 0.2436], ["N", 0.6667, 0.6667, 0.2436], ["N", 0.8333, 1.0, 0.2436], ["N", 0.6667, 0.1667, 0.2436], ["N", 0.8333, 0.5, 0.2436], ["N", 0.0, 0.8333, 0.2436], ["N", 1.0, 0.3333, 0.2436], ["H", 0.3333, 1.0, 0.2661], ["H", 0.1667, 0.1667, 0.2661], ["H", 0.3333, 0.5, 0.2661], ["H", 0.5, 0.8333, 0.2661], ["H", 0.6667, 0.6667, 0.2661], ["H", 0.6667, 0.1667, 0.2661], ["H", 0.8333, 0.5, 0.2661], ["H", 0.0, 0.8333, 0.2661], ["H", 1.0, 0.3333, 0.2661], ["O", 0.8339, 0.6475, 0.6559], ["O", 0.6833, 0.3512, 0.7837], ["O", 0.8784, 0.2008, 0.9578], ["O", 0.382, 0.2954, 0.8427], ["O", 0.696, 0.5693, 0.7574], ["O", 0.05, 0.1767, 0.7118], ["O", 0.9132, 0.8438, 0.8443], ["O", 0.5916, 0.0087, 0.8998], ["O", 0.6278, 0.6455, 0.8272], ["Zr", 0.7028, 0.525, 0.8074], ["Sc", 0.8197, 0.33, 0.9388], ["O", 0.8846, 0.6925, 0.7957], ["Zr", 0.3539, 0.8999, 0.8197], ["O", 0.1786, 0.3245, 0.7992], ["O", 0.9987, 0.8497, 0.9107], ["Sc", 0.7045, 0.2331, 0.8196], ["O", 0.1058, 0.8378, 0.7633], ["Sc", 0.2364, 0.647, 0.8736], ["Zr", 0.9815, 0.3035, 0.6871], ["O", 0.9976, 0.476, 0.6621], ["O", 0.8477, 0.1632, 0.6606], ["O", 0.5398, 0.8367, 0.8182], ["Sc", 0.7918, 0.0884, 0.8861], ["Zr", 0.4428, 0.6013, 0.8051], ["Sc", 0.9629, 0.1597, 0.8067], ["O", 0.498, 0.4909, 0.9599], ["O", 0.9424, 0.6216, 0.7071], ["O", 0.3668, 0.6631, 0.9062], ["O", 0.3398, 0.9231, 0.9189], ["Zr", 0.8335, 0.8684, 0.9293], ["O", 0.315, 0.5754, 0.8383], ["Sc", 0.5985, 0.9219, 0.7744], ["O", 0.5181, 0.0928, 0.8399], ["O", 0.8474, 0.3108, 0.7169], ["Zr", 0.9169, 0.679, 0.7481], ["O", 0.2352, 0.7778, 0.7232], ["O", 0.3224, 0.8523, 0.8626], ["O", 0.799, 0.4948, 0.9139], ["Sc", 0.9323, 0.041, 0.7432], ["O", 0.9937, 0.0117, 0.958], ["O", 0.4736, 0.5035, 0.6592], ["O", 0.2333, 0.9929, 0.815], ["Sc", 0.747, 0.479, 0.6877], ["O", 0.4706, 0.4308, 0.7923], ["O", 0.6708, 0.8506, 0.9541], ["Zr", 0.278, 0.212, 0.8057], ["O", 0.2979, 0.1514, 0.958], ["O", 0.5197, 0.9939, 0.9635], ["O", 0.1887, 0.7049, 0.8104], ["Sc", 0.6018, 0.4244, 0.9303], ["O", 0.6514, 0.3203, 0.6593], ["Sc", 0.0563, 0.2067, 0.9393], ["O", 0.0782, 0.0712, 0.7758], ["O", 0.1318, 0.8146, 0.9602], ["Zr", 0.1374, 0.6626, 0.6868], ["O", 0.846, 0.2865, 0.8965], ["Zr", 0.3633, 0.5304, 0.6884], ["Zr", 0.5106, 0.3678, 0.7494], ["Sc", 0.8954, 0.4673, 0.875], ["O", 0.9823, 0.5359, 0.7618], ["O", 0.3947, 0.8931, 0.7743], ["O", 0.957, 0.0753, 0.9044], ["O", 0.0102, 0.9787, 0.661], ["Zr", 0.8412, 0.318, 0.7608], ["O", 0.1878, 0.3769, 0.9624], ["Zr", 0.9817, 0.6655, 0.9325], ["O", 0.6867, 0.6198, 0.7015], ["O", 0.4874, 0.4819, 0.9042], ["O", 0.7006, 0.126, 0.7825], ["O", 0.495, 0.0264, 0.7186], ["Sc", 0.2072, 0.9869, 0.9334], ["O", 0.3693, 0.4142, 0.7291], ["Sc", 0.1751, 0.1412, 0.6813], ["O", 0.5161, 0.0054, 0.6618], ["Zr", 0.4758, 0.857, 0.9337], ["O", 0.7426, 0.866, 0.8864], ["O", 0.8859, 0.8421, 0.727], ["O", 0.8247, 0.6975, 0.9554], ["O", 0.2405, 0.0742, 0.8892], ["O", 0.1634, 0.478, 0.712], ["Sc", 0.4883, 0.1585, 0.6837], ["O", 0.298, 0.6421, 0.6621], ["Sc", 0.183, 0.378, 0.749], ["O", 0.8312, 0.9395, 0.7974], ["Sc", 0.5814, 0.9237, 0.6949], ["O", 0.7555, 0.4299, 0.84], ["O", 0.2802, 0.0864, 0.7103], ["Sc", 0.6477, 0.7226, 0.7341], ["O", 0.1563, 0.8043, 0.66], ["Zr", 0.7278, 0.8559, 0.8385], ["O", 0.3431, 0.1708, 0.6578], ["O", 0.66, 0.326, 0.9602], ["Sc", 0.0371, 0.9893, 0.8736], ["Sc", 0.1977, 0.6917, 0.7652], ["O", 0.5447, 0.7169, 0.7694], ["O", 0.7012, 0.8475, 0.6631], ["Zr", 0.022, 0.904, 0.8037], ["Zr", 0.3526, 0.5081, 0.9337], ["O", 0.0655, 0.6358, 0.8969], ["O", 0.5897, 0.327, 0.7146], ["O", 0.4937, 0.7199, 0.7071], ["O", 0.8029, 0.079, 0.8431], ["Zr", 0.3574, 0.2961, 0.8848], ["O", 0.506, 0.2501, 0.9009], ["O", 0.2148, 0.3274, 0.9085], ["O", 0.0865, 0.1024, 0.8337], ["O", 0.0612, 0.4793, 0.8563], ["O", 0.1725, 0.3226, 0.6629], ["Zr", 0.8387, 0.7974, 0.6801], ["Zr", 0.4442, 0.0495, 0.8838], ["O", 0.3716, 0.6778, 0.9613], ["O", 0.9696, 0.2318, 0.7609], ["O", 0.379, 0.1762, 0.7679], ["O", 0.919, 0.3268, 0.8081], ["Zr", 0.32, 0.9868, 0.7407], ["Sc", 0.1233, 0.4875, 0.8158], ["O", 0.712, 0.9428, 0.7333], ["O", 0.2585, 0.5532, 0.7748], ["O", 0.9743, 0.5059, 0.9589]]}, "definitions": "The barrier for holes is the channel's valence edge less the insulator's, and that for electrons is the insulator's conduction edge less the channel's. By our own rule, the glass's valence edge passes over one filled level for every 20 anions, which in oxides usually puts it 0.2 to 0.7 eV under the highest, and with nitrogen can put it further. Its conduction edge passes over up to as many empty levels that are spread over fewer than ten atoms.", "run_times": ["r²SCAN and HSE06 on the channel's crystal (4 atoms): 11 s on 16 vCPUs (Intel Xeon).", "melt, quench and vibrations of the glass with PET-MAD, 6 runs (99 atoms): 992 to 1,340 s each on 4 vCPUs (Intel Xeon).", "r²SCAN relaxation of the glass in the DFT code, 6 runs (99 atoms): 78 to 622 s each on 16 vCPUs (AMD EPYC, Intel Xeon).", "levels of the glass in the DFT code, once with HSE06 and twice with dielectric-dependent PBE0, 6 runs (99 atoms): 232 to 508 s each on 16 vCPUs (AMD EPYC, Intel Xeon).", "melt and quench of the insulator on the channel with PET-MAD, 10 runs (287 atoms): 849 to 1,214 s each on 16 vCPUs (AMD EPYC, Intel Xeon).", "r²SCAN relaxation of the stack in the DFT code, 10 runs (377 atoms): 338 to 1,812 s each on 16 vCPUs (AMD EPYC, Intel Xeon)."]}